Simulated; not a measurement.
{"formula": "RbLuHgS3", "space_group": "Cmcm", "property": "relaxed structure and formation energy", "method": {"name": "r²SCAN+rVV10", "program": "dft"}, "notes": ["A learned potential took the relaxation's first steps, and DFT finished it. No distortion of lower symmetry was looked for, except any that an order of spins or orbitals brings, so the crystal may be unstable against one.", "The values with spin–orbit coupling rest on a further run, with no atom moved. All the others leave it out.", "The hull is built from a list of measured and predicted phases of these elements, in the same method. Most of those were relaxed by a learned potential and then loosely by DFT, which in a few left the potential's cell as it was.", "A label such as S1 counts that element's sites, in the structure's order.", "Our list of phases has no other structure of this formula, so none was compared.", "The gap in r²SCAN+rVV10 is typically 20 to 30% too narrow, by our tests."], "values": {"formation_energy_eV_per_atom": -1.454, "energy_above_hull_meV_per_atom": 46, "cohesive_energy_eV_per_atom": 4.02, "band_gap_eV": 2.32, "gap_is_direct": true, "least_direct_gap_eV": 2.32, "density_g_per_cm3": 5.96, "volume_Å3_per_atom": 25.89, "magnetic_order": "none", "formation_energy_with_spin_orbit_eV_per_atom": -1.461, "band_gap_with_spin_orbit_eV": 2.3, "least_direct_gap_with_spin_orbit_eV": 2.3, "dimensions_of_bonding": 3, "is_polar": false, "nearest_neighbours_Å": {"Hg–S": 2.44, "Lu–S": 2.73, "Rb–S": 3.31}, "neighbours": {"Rb": "8 S (2 at 3.31, 2 at 3.41 and 4 at 3.68 Å) and 2 Hg at 3.62 Å", "Lu": "6 S (4 at 2.73 and 2 at 2.75 Å) [LuS₆ octahedron, angles 85 to 95°]", "Hg": "4 S (2 at 2.44 and 2 at 2.64 Å) [HgS₄ tetrahedron, angles 99 to 136°]", "S1": "2 Hg at 2.64 Å, 2 Lu at 2.75 Å and 2 Rb at 3.31 Å", "S2": "1 Hg at 2.44 Å, 2 Lu at 2.73 Å and 3 Rb (1 at 3.41 and 2 at 3.68 Å)"}, "shortest_distances_of_other_pairs_Å": {"Lu–Hg": 3.42}, "lowest_mixture_of_other_formulas": [{"formula": "RbLuS2", "space_group": "R-3m", "share_of_atoms": 0.667, "formation_energy_eV_per_atom": -2.129, "structure_is_from": "the Materials Project"}, {"formula": "HgS", "space_group": "P3_221", "share_of_atoms": 0.333, "formation_energy_eV_per_atom": -0.242, "structure_is_from": "the Materials Project"}], "energy_above_that_mixture_meV_per_atom": 46}, "structure": {"cell": {"a": 4.018, "b": 14.731, "c": 10.499}, "sites": [["Rb", "4c", 0, 0.2655, 0.25], ["Lu", "4a", 0, 0, 0], ["Hg", "4c", 0, 0.5608, 0.25], ["S", "4c", 0, 0.9443, 0.25], ["S", "8f", 0, 0.3771, 0.5344]], "relaxed_in": "r²SCAN+rVV10", "before_relaxation": {"source": "a calculated one from the Open Quantum Materials Database", "space_group": "Cmcm", "cell": {"a": 4.056, "b": 15.16, "c": 10.571}, "sites": [["Rb", "4c", 0, 0.264, 0.25], ["Lu", "4a", 0, 0, 0], ["Hg", "4c", 0, 0.5563, 0.25], ["S", "4c", 0, 0.9432, 0.25], ["S", "8f", 0, 0.381, 0.5343]]}}, "notes_on_the_results": {"notes": ["Through its 6 S, Lu shares edges with 2 Lu and 4 Hg, and corners with 2 Lu (Lu–S–Lu 145°). Through its 4 S, Hg shares edges with 4 Lu, and corners with 2 Hg (Hg–S–Hg 99°). That count leaves out Rb.", "The formation energy is relative to bcc Rb, hcp Lu (ferromagnetic in r²SCAN+rVV10, unlike the real metal; the moments lower that metal by about 25 meV per Lu atom), solid Hg and orthorhombic S₈.", "No moments survive from a start with parallel spins.", "The band gap is direct, at Γ."], "on_the_method": {"known_error": "On compounds with a large volume per atom in our tests, it missed measured formation enthalpies by 0.06 eV per atom and volumes by 1.7% on average. Its competing phases and elements may have used any of our builds. Put on one zero, their energies agreed within 0.13 meV per atom in nine of ten, but about one magnetic run in fifty ended in another state."}}, "run_times": {"relaxation_and_ground_state": ["The learned potential PET-MAD, first guess at the structure, which DFT may not use (12 atoms): 13 s on 4 vCPUs (AMD EPYC).", "r²SCAN+rVV10 single point, 3 runs (12 atoms): from 11 s (24 k-points) to 24 s (48 k-points, spin-polarised) on 4 vCPUs (Intel Xeon), summing to 55 s.", "r²SCAN+rVV10 relaxation (12 atoms, 48 k-points, 7 steps): 13 s on 16 vCPUs (Intel Xeon).", "r²SCAN+rVV10 single point with band energies (12 atoms, 48 k-points, bands at 52 k-points): 9 s on 16 vCPUs (Intel Xeon).", "r²SCAN+rVV10 single point with band energies (12 atoms, 48 k-points, bands at 4 k-points): 13 s on 4 vCPUs (Intel Xeon).", "r²SCAN+rVV10+SOC single point with band energies (12 atoms, 24 k-points, bands at 8 k-points): 11 s on 16 vCPUs (Intel Xeon).", "Together these used 14 vCPU-minutes."]}}